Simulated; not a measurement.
{"formula": "Sc3IrAg", "space_group": "Cmcm", "property": "Bader charges", "method": {"name": "r²SCAN, with Bader's analysis of an all-electron density by linearised augmented plane waves (LAPW), on the structure that was relaxed by PAW", "program": "The DFT code, after a first analysis in the DFT code", "known_error": "LAPW is used since a first analysis by PAW showed a very flat density between the atoms. There a small change of the density can create, remove or multiply the electrons outside the atoms, and the DFT code warns that even a small error or strain can change an atom's charge by over 1 e. We give no figure for LAPW's own error, and these values are for one functional, one volume and one k-mesh, and for its default basis. A larger basis can still change or remove a faint maximum."}, "notes": ["Sites are numbered by element in the order of the structure's list, and are given only where an element's atoms differ by 0.05 e or more.", "A Bader charge is not an oxidation state: in a salt it's usually smaller, and in an alloy it also counts how the atoms share the space.", "Our own script averages the atoms' charges, and gives any maximum of the density on a bond between two like atoms of a non-metal or metalloid to those atoms.", "Electrons between the atoms, as in an electride, count as an atom's unless the density has a maximum there.", "The values leave out spin–orbit coupling.", "The remaining notes are on the crystal's structure and ground state.", "r²SCAN can give a metal moments that are too large, or that the real one lacks, and can choose the wrong order."], "caution": "The crystal's structure or ground state is in some doubt; see the notes after the results.", "structure": {"cell": {"a": 4.708, "b": 17.388, "c": 4.713}, "sites": [["Sc", "4c", 0, 0.0642, 0.25], ["Sc", "4c", 0, 0.25, 0.25], ["Sc", "4c", 0, 0.4354, 0.25], ["Ir", "4c", 0, 0.8433, 0.25], ["Ag", "4c", 0, 0.6558, 0.25]], "relaxed_in": "r²SCAN", "starting_structure": "a calculated one from the Alexandria database"}, "values": {"mean_charges_e": {"Sc": 1.31, "Ir": -2.47, "Ag": -1.29}, "charges_of_unlike_sites_e": {"Sc1": 1.18, "Sc2": 1.6, "Sc3": 1.13}, "mean_basin_volumes_Å3": {"Sc": 13.2, "Ir": 31.2, "Ag": 24.3}, "electrons_outside_the_atoms_per_formula_unit": 0.16}, "ground_state": {"method": "r²SCAN", "program": "dft", "energy_above_hull_meV_per_atom": 84, "magnetic_order": "ferromagnetic", "kind_of_order_is_decided_in_this_method": false}, "notes_on_the_results": {"notes": ["The density has maxima away from the nuclei, whose 0.16 electrons per formula unit belong to no atom.", "Those maxima are faint: on the way to a nearby nucleus the density falls by at most 0.29%. The charges of a formula unit's atoms add up to the electrons outside the atoms, and so depend on them too.", "No other run in this record confirms LAPW's figures.", "The LAPW run was spin-polarised, and its cell of 10 atoms ended with an absolute magnetisation of 3.07 μB, for the first analysis's 3.06.", "The remaining notes are on the crystal's structure and ground state.", "The magnetic order is undecided, since the lowest states are too close to rank with confidence."]}, "run_times": {"this_property": ["r²SCAN single point with Bader charges (10 atoms, 576 k-points, spin-polarised): 78 s on 16 vCPUs (Intel Xeon).", "r²SCAN all-electron LAPW single point with Bader charges (10 atoms, 576 k-points, spin-polarised): 12 min on 4 vCPUs (Intel Xeon).", "Together these used 68 vCPU-minutes."]}}